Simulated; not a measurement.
{"formula": "Sr2Zn3F10", "space_group": "C2/m", "property": "Bader charges", "method": {"name": "r²SCAN, with Bader's analysis of the density", "program": "our DFT code", "known_error": "In our tests on over 100 crystals, our DFT code's and VASP's mean charges of an element differed by 0.01 e in the median, and by about 0.3 e at most, in perchlorates, where our DFT code's match a calculation with all the electrons."}, "notes": ["Sites are numbered by element in the order of the structure's list, and are given only where an element's atoms differ by 0.05 e or more.", "A Bader charge is not an oxidation state: in a salt it's usually smaller, and in an alloy it also counts how the atoms share the space.", "Our own script averages the atoms' charges, and gives any maximum of the density on a bond between two like atoms of a non-metal or metalloid to those atoms.", "The remaining notes are on the crystal's structure and ground state.", "The gap of a halide in r²SCAN is typically 25 to 35% too narrow, by our tests."], "values": {"mean_charges_e": {"Sr": 1.76, "Zn": 1.51, "F": -0.8}, "charges_of_unlike_sites_e": {"F1": -0.82, "F2": -0.8, "F3": -0.78, "F4": -0.82, "F5": -0.81, "F6": -0.77, "F7": -0.8, "F8": -0.82}, "mean_basin_volumes_Å3": {"Sr": 16.9, "Zn": 8.3, "F": 13.0}}, "structure": {"cell": {"a": 18.15, "b": 5.91, "c": 7.525, "beta": 110.53}, "sites": [["Sr", "4i", 0.1151, 0, 0.7112], ["Sr", "4i", 0.2223, 0, 0.3217], ["Zn", "4g", 0, 0.2377, 0], ["Zn", "4i", 0.3234, 0, 0.9709], ["Zn", "4i", 0.4246, 0, 0.545], ["F", "4e", 0.25, 0.25, 0], ["F", "4h", 0, 0.2632, 0.5], ["F", "4i", 0.0082, 0, 0.1955], ["F", "4i", 0.2584, 0, 0.7018], ["F", "4i", 0.3645, 0, 0.2544], ["F", "4i", 0.4844, 0, 0.8187], ["F", "8j", 0.1158, 0.2255, 0.0454], ["F", "8j", 0.152, 0.2533, 0.4735]], "relaxed_in": "r²SCAN", "starting_structure": "a calculated one from the Alexandria database"}, "ground_state": {"method": "r²SCAN", "program": "our DFT code", "energy_above_hull_meV_per_atom": 36, "magnetic_order": "none"}, "run_times": {"this_property": ["Our DFT code, r²SCAN single point with Bader charges (30 atoms, 120 k-points): 16 s on 16 vCPUs (AMD EPYC)."]}}